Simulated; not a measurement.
{"formula": "LiInSnSe4", "space_group": "I-4", "property": "relaxed structure and formation energy", "method": {"name": "r²SCAN+rVV10", "program": "dft"}, "notes": ["A learned potential took the relaxation's first steps, and DFT finished it. No distortion of lower symmetry was looked for, except any that an order of spins or orbitals brings, so the crystal may be unstable against one.", "The values with spin–orbit coupling rest on a further run, with no atom moved. All the others leave it out.", "The hull is built from a list of measured and predicted phases of these elements, in the same method. Most of those were relaxed by a learned potential and then loosely by DFT, which in a few left the potential's cell as it was.", "The formation energy is relative to bcc Li, fcc In, grey Sn and trigonal Se.", "Our list of phases has no other structure of this formula, so none was compared.", "The gap in r²SCAN+rVV10 is typically 20 to 30% too narrow, by our tests."], "structure": {"cell": {"a": 5.919, "c": 11.111}, "sites": [["Li", "2a", 0, 0, 0], ["In", "2b", 0, 0, 0.5], ["Sn", "2c", 0, 0.5, 0.25], ["Se", "8g", 0.2345, 0.2579, 0.8663]], "relaxed_in": "r²SCAN+rVV10", "before_relaxation": {"source": "a calculated one, made by putting other elements into a structure from the Materials Project or the Crystallography Open Database and relaxing it with the learned potential PET-OMat", "space_group": "I-4", "cell": {"a": 6.102, "c": 11.172}, "sites": [["Li", "2a", 0, 0, 0], ["In", "2b", 0, 0, 0.5], ["Sn", "2c", 0, 0.5, 0.25], ["Se", "8g", 0.241, 0.2545, 0.8677]]}}, "values": {"formation_energy_eV_per_atom": -0.747, "energy_above_hull_meV_per_atom": 30, "cohesive_energy_eV_per_atom": 3.4, "band_gap_eV": 1.79, "gap_is_direct": true, "least_direct_gap_eV": 1.79, "density_g_per_cm3": 4.75, "volume_Å3_per_atom": 27.81, "magnetic_order": "none", "formation_energy_with_spin_orbit_eV_per_atom": -0.746, "band_gap_with_spin_orbit_eV": 1.7, "least_direct_gap_with_spin_orbit_eV": 1.7, "dimensions_of_bonding": 3, "is_polar": false, "nearest_neighbours_Å": {"Li–Se": 2.54, "Sn–Se": 2.54, "In–Se": 2.59}, "neighbours": {"Li": "4 Se at 2.54 Å [LiSe₄ tetrahedron]", "In": "4 Se at 2.59 Å [InSe₄ tetrahedron]", "Sn": "4 Se at 2.54 Å [SnSe₄ tetrahedron, angles 105 to 119°]", "Se": "1 Li at 2.54 Å, 1 Sn at 2.54 Å and 1 In at 2.59 Å"}, "lowest_mixture_of_other_formulas": [{"formula": "LiInSe2", "space_group": "I-42d", "share_of_atoms": 0.571, "formation_energy_eV_per_atom": -1.027, "structure_is_from": "the Materials Project"}, {"formula": "SnSe2", "space_group": "P-3m1", "share_of_atoms": 0.429, "formation_energy_eV_per_atom": -0.443, "structure_is_from": "the Materials Project"}], "energy_above_that_mixture_meV_per_atom": 30}, "notes_on_the_results": {"notes": ["Through its 4 Se, Li shares corners with 4 In and 4 Sn. Through its 4 Se, In shares corners with 4 Li and 4 Sn. Through its 4 Se, Sn shares corners with 4 Li and 4 In.", "No moments survive from a start with parallel spins.", "The band gap is direct, at Γ."], "on_the_method": {"known_error": "On compounds with a large volume per atom in our tests, it missed measured formation enthalpies by 0.06 eV per atom and volumes by 1.7% on average. Its competing phases and elements may have used any of our builds. Put on one zero, their energies agreed within 0.13 meV per atom in nine of ten, but about one magnetic run in fifty ended in another state."}}, "run_times": {"relaxation_and_ground_state": ["r²SCAN+rVV10 single point, 3 runs (7 atoms): from 5 s (32 k-points) to 12 s (200 k-points) on 4 vCPUs (Intel Xeon), summing to 27 s.", "r²SCAN+rVV10 relaxation (7 atoms, 4×4×4 k-mesh, 6 steps): 14 s on 4 vCPUs (Intel Xeon).", "r²SCAN+rVV10 single point with band energies, 2 runs (7 atoms, 4×4×4 k-mesh): 7 s (bands at 3 k-points) and 13 s (bands at 62 k-points) on 4 vCPUs (Intel Xeon).", "r²SCAN+rVV10+SOC single point with band energies (7 atoms, 32 k-points, bands at 8 k-points): 11 s on 4 vCPUs (Intel Xeon).", "Together these used 4.8 vCPU-minutes."]}}